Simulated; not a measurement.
{"formula": "Ag3BrCl2", "space_group": "Cc", "property": "effective masses", "method": {"name": "r²SCAN+rVV10 without spin–orbit coupling or phonons, as the bare bands' conductivity masses, averaged over each edge's carriers at 300 K", "program": "The DFT code and BoltzTraP2 26.3.1", "known_error": "In our tests against HSE06 with spin–orbit coupling, r²SCAN's mean masses were 8% off for the electrons of 12 semiconductors and 13% off for the holes of nine, which were mostly too light."}, "notes": ["A carrier's mass is the harmonic mean over directions.", "The distance to the next band is the least at one k-point, among the states within 0.1 eV of the edge.", "Coordinates of k are in the reciprocal axes of the conventional cell.", "The remaining notes are on the crystal's structure and ground state.", "r²SCAN+rVV10 puts Cu's and Ag's filled d levels too high, so such a compound's gap is typically 1 to 2 eV too narrow, and can close."], "caution": "The crystal's structure or ground state is in some doubt; see the notes after the results.", "structure": {"cell": {"a": 8.186, "b": 11.283, "c": 6.879, "beta": 120.07}, "sites": [["Ag", "4a", 0, 0.1162, 0], ["Ag", "4a", 0.1355, 0.249, 0.7309], ["Ag", "4a", 0.0187, 0.3769, 0.0118], ["Br", "4a", 0.3513, 0.0787, 0.0404], ["Cl", "4a", 0.1882, 0.2499, 0.3873], ["Cl", "4a", 0.3525, 0.4207, 0.0384]], "relaxed_in": "r²SCAN+rVV10", "starting_structure": "a calculated one from the Alexandria database"}, "values": {"electron_mass_mₑ": 0.29, "electron_masses_by_direction_mₑ": {"along [101]": 0.26, "across that direction": 0.3}, "electron_density_of_states_mass_mₑ": 0.28, "effective_density_of_conduction_states_at_300_K_per_cm3": 3.7e+18, "conduction_bottom_at": "Γ", "distance_to_the_next_conduction_band_eV": 2.02, "hole_mass_mₑ": 2.7, "hole_masses_by_direction_mₑ": {"at 5° from the normal to the bc plane": 2.0, "along b": 2.6, "at 5° from c": 4.9}, "hole_density_of_states_mass_mₑ": 6.5, "effective_density_of_valence_states_at_300_K_per_cm3": 4.1e+20, "valence_top_at": "near k = (0.65, 0, −0.39)", "distance_to_the_next_valence_band_eV": 0.0}, "ground_state": {"method": "r²SCAN+rVV10", "program": "dft", "energy_above_hull_meV_per_atom": 29, "magnetic_order": "none"}, "notes_on_the_results": {"notes": ["The remaining notes are on the crystal's structure and ground state.", "The crystal's relaxation moved far from the starting structure.", "Another structure of this formula, one from Alexandria in space group C2/c, lies 27 meV per atom below the crystal."]}, "run_times": {"this_property": ["r²SCAN+rVV10 single point with band energies, 6 runs (12 atoms, 36 k-points): from 11 s (bands at 63 k-points) to 66 s (bands at 320 k-points) on 16 vCPUs, summing to 2.8 min.", "r²SCAN+rVV10 single point with band energies (12 atoms, 36 k-points, bands at 1 k-point): 22 s on 4 vCPUs (Intel Xeon).", "BoltzTraP2, band interpolation and Boltzmann transport (12 atoms, 6 bands, 715 irreducible k-points): 33 s on 4 vCPUs (AMD EPYC).", "Together these used 48 vCPU-minutes."]}}